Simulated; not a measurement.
{"formula": "AgBi3Se5", "space_group": "C2/m", "property": "refractive index and optical absorption", "method": {"name": "r²SCAN+rVV10 by independent particles, moved to HSE06's gap, without excitons, local fields, phonons or spin–orbit coupling", "program": "dft", "known_error": "In our test on PbTe, whose gap spin–orbit coupling nearly closes, this method falsely made it a solar cell of 28% efficiency."}, "notes": ["If p, d or f levels of Bi form a band edge, spin–orbit coupling mixes them, which can brighten a weak or forbidden transition, though not one that parity forbids, and can shrink the spread between polarisations.", "The onsets share the error of HSE06's gap. In our tests on 56 compounds of Tl, Pb or Bi, HSE06 without spin–orbit coupling missed the measured gap by 0.5 eV on average, and was usually too wide.", "Coordinates of k are in the reciprocal axes of the conventional cell.", "The remaining notes are on the crystal's structure and ground state.", "The ground state's band edges weren't searched for again with spin–orbit coupling, so its gap with that may be too wide. The ground state's two gaps alone don't show whether spin–orbit coupling has inverted the bands.", "r²SCAN+rVV10 puts Cu's and Ag's filled d levels too high, so such a compound's gap is typically 0.6 to 1.1 eV too narrow, and can close.", "With spin–orbit coupling a gap in r²SCAN+rVV10 is usually too narrow, unless the bands are inverted, so it needn't be nearer the real one than the gap without."], "caution": "Some of these results are doubtful; see the notes after them.", "values": {"refractive_index_at_long_wavelengths": 4.12, "electronic_permittivity": 17.0, "refractive_index_at_589_nm": 5.7, "refractive_index_at_589_nm_by_polarisation": {"at 28° from c": 5.24, "at 32° from a": 5.66, "along b": 6.17}, "birefringence_at_long_wavelengths": 0.283, "birefringence_at_589_nm": 0.927, "abbe_number": null, "onset_of_direct_absorption_at_1_per_μm_eV": 1.25, "onset_above_band_gap_eV": 0.49, "onset_of_direct_absorption_at_10_per_μm_eV": 1.74, "direct_absorption_at_589_nm_per_μm": 30, "efficiency_of_an_ideal_solar_cell_0.5_μm_thick_by_direct_absorption_percent": 19.1}, "structure": {"cell": {"a": 13.796, "b": 4.157, "c": 17.242, "beta": 94.49}, "sites": [["Ag", "2a", 0, 0, 0], ["Ag", "2d", 0, 0.5, 0.5], ["Bi", "4i", 0.0262, 0, 0.2835], ["Bi", "4i", 0.2407, 0, 0.6082], ["Bi", "4i", 0.2788, 0, 0.107], ["Se", "4i", 0.0738, 0, 0.8627], ["Se", "4i", 0.1359, 0, 0.4463], ["Se", "4i", 0.3408, 0, 0.7587], ["Se", "4i", 0.354, 0, 0.9651], ["Se", "4i", 0.4063, 0, 0.3569]], "relaxed_in": "r²SCAN+rVV10", "starting_structure": "a guess, made by putting other elements into another crystal's structure, and relaxing or resizing it with learned potentials"}, "ground_state": {"method": "r²SCAN+rVV10", "program": "dft", "energy_above_hull_meV_per_atom": 4, "magnetic_order": "none"}, "notes_on_the_results": {"notes": ["Spin–orbit coupling takes much of HSE06's gap, so this spectrum, which lacks it, may be far from the real one.", "Every transition is moved up by 0.29 eV, which makes the least direct gap 0.82 eV, as in HSE06. The band gap in HSE06 is 0.75 eV, and without phonons nothing is absorbed between the two.", "The transition across r²SCAN+rVV10's least direct gap, at a point near k = (0.93, 0, 0.33), is weak: its Kane energy 2|p|²/m is 0.20 eV, as a mean over polarisations. The first transition at that point whose mean Kane energy is 1 eV or more lies 0.79 eV higher.", "Direct absorption that is under 1 per μm, but can still matter in a thick piece, begins at the least direct gap of 0.82 eV.", "Some polarisation reaches 1 per μm at 0.87 eV, and at 1.29 eV all of them do, a spread of 0.42 eV. The first polarisation lies nearly perpendicular to the ab plane and the last along b, 90° apart. In between, the strongest absorption falls back to 1.0 per μm, at 0.96 eV.", "Up to 8 eV, the mean ε₂, smoothed by 0.1 eV, has a peak of 32 at 2.6 eV.", "Light of 589 nm lies above the direct gap, so the index there is the real part of a complex one, which we haven't tested and which can change fast with the wavelength. The mean index doesn't rise from 656 nm to 486, where it is 5.41 and 5.29, so it has no Abbe number.", "Sunlight (AM1.5G) offers 57.5 mA/cm² above the band gap of 0.75 eV, of which a film 500 nm thick on a mirror, with no reflection at its front, absorbs 44.4 by direct transitions. With only the radiative loss of a perfect absorber with that gap, a film's efficiency would be 19.1%.", "Spin–orbit coupling, which is left out, narrows the least direct gap by 0.52 eV, and may move the onsets by as much. A solar cell's efficiency could be far from this one.", "Spin–orbit coupling may invert these bands, which would make this spectrum's edge false."]}, "run_times": {"this_property": ["HSE06 single point with band energies (18 atoms, 40 k-points, bands at 6 k-points): 50 s on 32 vCPUs (AMD EPYC).", "HSE06 single point (18 atoms, 40 k-points): 38 s on 32 vCPUs (AMD EPYC).", "r²SCAN+rVV10 single point with independent-particle optics (18 atoms, 80 k-points, 40-point k-mesh for the optics, 232 bands, k·p interpolation between the k-points): 57 s on 16 vCPUs (AMD EPYC).", "r²SCAN+rVV10 single point with independent-particle optics (18 atoms, 80 k-points, 1 k-point for the optics, 28 empty bands): 34 s on 16 vCPUs (AMD EPYC).", "Together these used 71 vCPU-minutes."]}}